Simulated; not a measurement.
{"formula": "CuRuO3F", "space_group": "P-1", "property": "magnetic ordering temperature, exchange couplings and magnons", "method": {"name": "r²SCAN linear response, with a classical Monte Carlo", "program": "The DFT code and UppASD 6.0.2"}, "notes": ["The spins are turned slightly, with all the electrons free to relax, and the energy is mapped on E = −Σ J e·e over pairs of unit vectors, so a positive J favours parallel spins.", "The response leaves out the U with which the crystal was relaxed.", "The Curie–Weiss temperature is much rougher than an ordering temperature, and can have the wrong sign where couplings compete.", "A coupling's neighbours are the number of such pairs that an atom of its first site has, on average.", "An element's sites are numbered as they come in the structure.", "The remaining notes are on the crystal's structure and ground state.", "r²SCAN+U can choose the wrong magnetic order, or give one to a crystal that really has none.", "Where Cu is beyond divalent, the gap and the moments can be false: r²SCAN with a U gave both to LaCuO₃, whose films are paramagnetic metals (Wang et al., arXiv:2504.07369, 2025)."], "caution": "Some of these results are doubtful; see the notes after them.", "values": {"neel_temperature_K": null, "mean_field_temperature_K": 327, "curie_weiss_temperature_K": -297, "model_keeps_the_order": true, "magnon_bandwidth_meV": 159, "fastest_magnon_speed_km_per_s": 27, "mean_spins_with_what_they_induce_μB": {"Cu": 0.84, "Ru": 2.45}, "chief_couplings": [{"pair": "Cu–Cu", "distance_Å": 2.93, "neighbours": 1, "spins": "parallel", "J_meV": -6.7}, {"pair": "Cu–Cu", "distance_Å": 3.39, "neighbours": 1, "spins": "opposed", "J_meV": 0.0}, {"pair": "Ru–Ru", "distance_Å": 3.12, "neighbours": 1, "spins": "parallel", "J_meV": -10.6}, {"pair": "Ru–Ru", "distance_Å": 3.19, "neighbours": 1, "spins": "opposed", "J_meV": -10.0}, {"pair": "Ru–Ru", "distance_Å": 3.78, "neighbours": 2, "spins": "opposed", "J_meV": -14.1}, {"pair": "Ru–Ru", "distance_Å": 7.56, "neighbours": 2, "spins": "parallel", "J_meV": -6.0}, {"pair": "Cu–Ru", "distance_Å": 3.31, "neighbours": 1, "spins": "opposed", "J_meV": -18.5}, {"pair": "Cu–Ru", "distance_Å": 3.37, "neighbours": 1, "spins": "opposed", "J_meV": -32.1}, {"pair": "Cu–Ru", "distance_Å": 3.53, "neighbours": 1, "spins": "parallel", "J_meV": 12.0}]}, "structure": {"cell": {"a": 3.778, "b": 6.376, "c": 6.448, "alpha": 65.89, "beta": 86.76, "gamma": 82.18}, "sites": [["Cu", "2i", 0.2142, 0.3521, 0.2022], ["Ru", "2i", 0.2419, 0.1544, 0.7992], ["O", "2i", 0.1933, 0.4026, 0.8878], ["O", "2i", 0.2476, 0.9151, 0.141], ["O", "2i", 0.2312, 0.3258, 0.5021], ["F", "2i", 0.3297, 0.86, 0.7372]], "relaxed_in": "r²SCAN+U (U = 3 eV on Cu)", "starting_structure": "a calculated one from the Open Quantum Materials Database"}, "ground_state": {"method": "r²SCAN+U", "program": "dft", "energy_above_hull_meV_per_atom": 81, "magnetic_order": "antiferromagnetic"}, "notes_on_the_results": {"notes": ["In this calculation it is an insulator. The moment on O3 (0.59 μB) counts as induced, and not as a spin. Induced moments are by Hirshfeld's partitioning.", "All of one atom's couplings add up to: Cu +64.1, Ru +100 meV. In such a sum each counts as positive where it favours this order. The model fades them out between 7 and 14 Å, and each sum is of the faded ones, though the chief couplings are given whole. In the model, parallel spins lie 77 meV per spin above this order, with the structure held.", "This order isn't quite stable in the model, but cooling it in UppASD finds nothing that is lower by a thousandth of its energy.", "In a classical Monte Carlo (UppASD) it orders at 179 K, against 327 K in mean field. In two directions or three the order has next to no stiffness against a slow twist, since its couplings are weak there, or cancel. The Monte Carlo's figure then rests on what little holds the order together, and on the shape of the sample that was simulated, so it isn't given as a value. Whether and where the real crystal orders would also depend on quantum fluctuations and on the anisotropy, which is left out.", "The magnons are from linear spin-wave theory without anisotropy. The long waves' speed in the slowest direction couldn't be settled.", "The response is on a k-mesh of 125 points, with a smearing of 0.05 eV.", "With the same couplings, quantum spins that all had one S would have mean-field and Curie–Weiss temperatures (S + 1)/S times as large as these classical ones. But the model's moments differ in size, and if the real spins do too, no such factor holds.", "On Cu, r²SCAN's magnons are probably too high, as Sr₂CuO₂Cl₂'s are by nearly half.", "The remaining notes are on the crystal's structure and ground state.", "The crystal has moments on Ru, which has no U, and in our tests on such compounds the gap in r²SCAN+U was typically a third of HSE06's.", "The ground state leaves out spin–orbit coupling, which is strong on Ru, and can change or remove the moments, and with them the order and any gap."]}, "run_times": {"this_property": ["r²SCAN single point (24 atoms, 4×4×4 k-mesh, spin-polarised, light settings): 31 s on 16 vCPUs (AMD EPYC).", "r²SCAN single point with exchange couplings (24 atoms, 5×5×5 k-mesh, spin-polarised): 8.2 min on 16 vCPUs (Intel Xeon).", "UppASD, classical Heisenberg Monte Carlo temperature scan with the model's ground state and spin waves (8 spins and 1,322 couplings per cell, supercells of some thousands of spins): 3.5 min on 2 vCPUs (AMD EPYC).", "Together these used 2.5 vCPU-hours."]}}